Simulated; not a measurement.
{"formula": "Na2LiSbCl6", "space_group": "R3", "property": "effective masses", "method": {"name": "r²SCAN+rVV10 without spin–orbit coupling or phonons, as the bare bands' conductivity masses, averaged over each edge's carriers at 300 K", "program": "The DFT code and BoltzTraP2 26.3.1", "known_error": "We have no test on bands as narrow as its holes', whose masses depend strongly on the functional, and whose real carriers often hop as small polarons, while in our tests the electrons' masses of 12 semiconductors were 8% off HSE06's."}, "notes": ["A carrier's mass is the harmonic mean over directions.", "The distance to the next band is the least at one k-point, among the states within 0.1 eV of the edge.", "Spin–orbit coupling on its heavy atoms can change the masses markedly.", "Coordinates of k are in the reciprocal axes of the conventional cell.", "The remaining notes are on the crystal's structure and ground state.", "The gap of a halide in r²SCAN+rVV10 is typically 25 to 35% too narrow, by our tests.", "With spin–orbit coupling a gap in r²SCAN+rVV10 is usually too narrow, so it needn't be nearer the real one than the gap without."], "caution": "The crystal's structure or ground state is in some doubt; see the notes after the results.", "values": {"electron_mass_mₑ": 2.3, "electron_masses_by_direction_mₑ": {"in the ab plane": 4.4, "along c": 1.1}, "electron_density_of_states_mass_mₑ": 6.6, "effective_density_of_conduction_states_at_300_K_per_cm3": 4.2e+20, "conduction_bottom_at": "zone-boundary point k = (0.5, 0, 0.5)", "distance_to_the_next_conduction_band_eV": 0.03, "hole_mass_mₑ": 5.5, "hole_masses_by_direction_mₑ": {"in the ab plane": 8.6, "along c": 3.2}, "hole_density_of_states_mass_mₑ": 13, "effective_density_of_valence_states_at_300_K_per_cm3": 1.1e+21, "valence_top_at": "near k = (0, 0.33, 1.33)", "distance_to_the_next_valence_band_eV": 1.24}, "structure": {"cell": {"a": 6.784, "c": 18.097}, "sites": [["Na", "3a", 0, 0, 0], ["Na", "3a", 0, 0, 0.4966], ["Li", "3a", 0, 0, 0.2916], ["Sb", "3a", 0, 0, 0.801], ["Cl", "9b", 0.027, 0.7029, 0.8934], ["Cl", "9b", 0.0293, 0.3174, 0.3902]], "relaxed_in": "r²SCAN+rVV10", "starting_structure": "a calculated one from the Alexandria database"}, "ground_state": {"method": "r²SCAN+rVV10", "program": "dft", "energy_above_hull_meV_per_atom": 38, "magnetic_order": "none"}, "notes_on_the_results": {"notes": ["The remaining notes are on the crystal's structure and ground state.", "The crystal's relaxation moved far from the starting structure."]}, "run_times": {"this_property": ["r²SCAN+rVV10 single point with band energies, 2 runs (10 atoms, 50 k-points): 7 s (bands at 1 k-point) and 16 s (bands at 40 k-points) on 4 vCPUs (Intel Xeon).", "r²SCAN+rVV10 single point with band energies, 4 runs (10 atoms, 50 k-points): from 14 s (bands at 273 k-points) to 20 s (bands at 320 k-points) on 16 vCPUs, summing to 67 s.", "BoltzTraP2, band interpolation and Boltzmann transport (10 atoms, 4 bands, 564 irreducible k-points): 10 s on 4 vCPUs (Intel Xeon).", "Together these used 20 vCPU-minutes."]}}